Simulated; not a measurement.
{"formula": "Sr4GeP4", "space_group": "P-43n", "property": "band gap under pressure", "method": {"name": "r²SCAN+rVV10, from cells of slightly less and more volume with the shape and atoms relaxed, at 0 K", "program": "dft", "known_error": "In our tests of r²SCAN on nine mostly stiff crystals without moments, the gap's dE/d ln V was on average 1.0 eV from the measured one and its dE/dP 7 meV per GPa, though a soft crystal's error per GPa can be many times that."}, "notes": ["The remaining notes are on the crystal's structure and ground state.", "The gap in r²SCAN+rVV10 is typically 20 to 30% too narrow, by our tests."], "values": {"gap_slope_with_pressure_meV_per_GPa": -19.8, "gap_slope_with_log_volume_eV": 1.05, "least_direct_gap_slope_with_log_volume_eV": 1.05, "hydrostatic_bulk_modulus_GPa": 53.1}, "structure": {"cell": {"a": 12.484}, "sites": [["Sr", "8e", 0.145, 0.145, 0.145], ["Sr", "24i", 0.096, 0.3553, 0.8674], ["Ge", "2a", 0, 0, 0], ["Ge", "6c", 0.25, 0.5, 0], ["P", "8e", 0.3915, 0.3915, 0.3915], ["P", "24i", 0.1067, 0.3524, 0.6173]], "relaxed_in": "r²SCAN+rVV10", "starting_structure": "a calculated one from the Materials Project"}, "ground_state": {"method": "r²SCAN+rVV10", "program": "dft", "energy_above_hull_meV_per_atom": 0, "band_gap_eV": 1.31, "magnetic_order": "none"}, "notes_on_the_results": {"notes": ["With 2% less and more volume (steps of 0.02 in ln V), and the shape and atoms relaxed, the pressure changes by +1.11 and −1.01 GPa, which is a bulk modulus of 53.1 GPa.", "The r²SCAN+rVV10 gap changes by −22 meV when squeezed and by +20 meV when stretched, so dE/d ln V is 1.05 eV and dE/dP is −19.8 meV per GPa.", "The gap stays direct, so the least direct gap has nearly the same slope."]}, "run_times": {"this_property": ["r²SCAN+rVV10 relaxation in a fixed cell, 3 runs (72 atoms, 3×3×3 k-mesh): from 72 s (3 steps) to 1.9 min (4 steps) on 16 vCPUs (AMD EPYC), summing to 4.5 min.", "r²SCAN+rVV10 single point with band energies, 4 runs (72 atoms, 2×2×2 k-mesh, bands at 20 k-points): 91 s to 1.9 min each on 16 vCPUs (AMD EPYC), summing to 6.9 min.", "Together these used 3.1 vCPU-hours."]}}